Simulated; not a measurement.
{"formula": "SrPd9Ga3", "space_group": "C2/m", "property": "plasma frequency and Fermi velocity", "method": {"name": "r²SCAN", "program": "The DFT code and BoltzTraP2 26.3.1", "known_error": "In our tests on 28 metals, its plasma frequencies missed the measured ones by 13% in the median and were mostly too high, most of all in the magnets Fe and FeSn, at 1.7 and 2.6 times the measured."}, "notes": ["BoltzTraP2 interpolated the bands from 6314 irreducible k-points. The sums over the Fermi surface are at 300 K, without spin–orbit coupling. The plasma frequency is Drude's, unscreened. All electrons are taken to have one mean free path λ, which isn't calculated. Correlations that make electrons heavier are left out."], "values": {"plasma_frequency_eV": 3.91, "rms_fermi_velocity_1e5_m_per_s": 4.92, "resistivity_times_mean_free_path_1e-16_ohm_m2": 16.8, "lowest_plasma_frequency_eV": 3.71, "highest_plasma_frequency_eV": 4.13, "resistivity_times_mean_free_path_along_best_axis_1e-16_ohm_m2": 15.4, "resistivity_times_mean_free_path_along_worst_axis_1e-16_ohm_m2": 18.4}, "structure": {"cell": {"a": 5.287, "b": 12.907, "c": 6.583, "beta": 110.09}, "sites": [["Sr", "2a", 0, 0, 0], ["Pd", "2c", 0, 0, 0.5], ["Pd", "8j", 0.095, 0.387, 0.2241], ["Pd", "8j", 0.1442, 0.1794, 0.3348], ["Ga", "2d", 0, 0.5, 0.5], ["Ga", "4e", 0.25, 0.25, 0]], "relaxed_in": "r²SCAN", "starting_structure": "a calculated one from the Alexandria database"}, "ground_state": {"method": "r²SCAN", "program": "dft", "energy_above_hull_meV_per_atom": 49, "magnetic_order": "none"}, "notes_on_the_results": {"notes": ["The plasma frequency is 4.13 eV at 14° from [101], 3.89 along b and 3.71 along [10−1], with a root mean square of 3.91. On their own k-mesh, these sums have 0.39 states per eV and atom at the Fermi level.", "The resistivity times λ is 15.4 × 10⁻¹⁶ Ω m² at 19° from the normal to the bc plane, 17.0 along b and 18.4 at 19° from c, with a harmonic mean of 16.8."]}, "run_times": {"this_property": ["r²SCAN single point with band energies, 18 runs (13 atoms, 240 k-points): from 20 s (bands at 731 k-points) to 86 s (bands at 789 k-points) on 16 vCPUs, summing to 17 min.", "BoltzTraP2, band interpolation and Boltzmann transport, 4 runs (13 atoms): from 5 s (7 bands, 125 irreducible k-points) to 29 s (8 bands, 2,191 irreducible k-points) on 4 vCPUs (AMD EPYC), summing to 47 s.", "BoltzTraP2, band interpolation and Boltzmann transport (13 atoms, 8 bands, 6,314 irreducible k-points): 2.6 min on 32 vCPUs (AMD EPYC).", "Together these used 6.1 vCPU-hours."]}}